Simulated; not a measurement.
{"material": "amorphous Ga₀.₈Ti₀.₂O₁.₁₆N₀.₂₉ on SiGe₃", "family": "amorphous insulators on silicon, germanium and other cubic channels", "design": {"channel": "SiGe3", "host": "Ga", "guest": "Ti", "share": 0.2, "nitrogen": 0.2}, "what": "one periodic stack of amorphous Ga₀.₈Ti₀.₂O₁.₁₆N₀.₂₉ and SiGe₃(001), with two interfaces", "formula": "Ga48Ti12Ge64N20O82Si24", "method": "A stack is periodic, with two abrupt interfaces on SiGe₃(001), and has no native oxide, interlayer, hydrogen or fixed charge. The insulator has just enough extra anions to take the electrons of the faces' cut bonds. The channel is an unstrained, ordered cell of eight atoms, and not a random alloy. The insulator was melted and quenched between the faces by the learned potential PET-MAD, with every mass set to 25 u, under restraints that keep the channel whole, its back bonds free of anions, the anions apart and the film unpolarised. Then r²SCAN relaxed it for up to about eight steps at one k-point, with the channel's inner planes held, and lined up the two sides by the potentials at their atoms. The insulator's edges are medians over 6 cells of the glass alone, which PET-MAD quenched and r²SCAN relaxed. They are from PBE0 with 1/ε∞ of exact exchange, in one snapshot of PET-MAD's zero-point and 300 K vibrations. The channel's edges are HSE06's at r²SCAN's lattice, with the valence edge raised as spin–orbit coupling raises r²SCAN's. The code is our DFT code, but for the channel's lattice and spin–orbit shift and the glass's ε∞, which are VASP's.", "check_against_measurements": {"summary": "This method failed its check, against internal photoemission from one group on 12 channels and photoemission from seven groups on silicon. Between channels, a change in the insulator's conduction edge over the channel's valence edge was 0.68 eV off (root mean square), where 0.5 was allowed and predicting no change gives 0.70. A change of insulator was 0.69 eV off for electrons, against 0.64, and 0.87 for holes, against 0.92. Without silica, both were about twice as far off as predicting no change. Against internal photoemission, the conduction edges of insulators other than silica lay 0.5 eV too low on silicon, on average, and 0.5 eV too high on germanium. Barriers for holes were 0.7 eV too high on average, and Al₂O₃'s and HfO₂'s on silicon 0.9 to 2.3 eV too high. Nine of the alloy channels weren't compared, SiGe among them. The channel's gap, which the barrier for electrons subtracts, is unchecked, as are the density, the permittivity and the bonds.", "properties": {}}, "caveats": ["The potential feels no long-range field, and it sets where the ions near the interface end up, and so the interface's dipole. Melting eight pairs again in r²SCAN moved their mean barriers by up to 0.7 eV, and the standard errors leave that out.", "A stack has a gap if r²SCAN gives it over 0.3 eV at its one k-point. The others are averaged in, and the mean is unsound if they are the majority.", "By our own rule, a cell is partly crystallised if its cations' strongest Bragg peak is over half a perfect crystal's. Glassy ones have 0.15 to 0.4 of it, and some lie between.", "The hybrid's gaps of these glasses can miss those of real films by about 2 eV either way. Silica's is 9.9 eV against a measured 8.9 (Afanas'ev and Stesmans, 2000)."], "this_stack": {"electron_barrier_ev": 0.944, "hole_barrier_ev": 2.532, "r2scan_gap_at_one_k_point_ev": 0.121}, "mean_of_all_stacks": {"electron_barrier_ev": 0.581, "hole_barrier_ev": 2.89, "percent_with_a_gap": 90.0}, "partly_crystallised": false, "strongest_bragg_peak_of_the_cations": 0.169, "mean_atom_of_the_channel_faces": {"bonds_to_insulator_anions": 2.062, "bonds_to_insulator_cations": 0.125, "bonds_along_the_face": 0.0, "share_with_under_four_bonds": 0.0}, "largest_force_left_ev_angstrom": 0.084, "quench_ps": 15.0, "structure_from_learned_potential": {"lattice_angstrom": [[11.229, 0.0, 0.0], [0.0, 11.229, 0.0], [0.0, 0.0, 32.163]], "sites_fractional": [["Ge", 0.9833, 0.9751, 0.4387], ["Ge", 0.2221, 0.2106, 0.4377], ["Ge", 0.0091, 0.4816, 0.4337], ["Ge", 0.282, 0.7816, 0.4409], ["Ge", 0.5105, 0.9798, 0.4423], ["Ge", 0.7865, 0.277, 0.4384], ["Ge", 0.5529, 0.5328, 0.4355], ["Ge", 0.756, 0.753, 0.4241], ["Ge", 0.3828, 0.1147, 0.3975], ["Ge", 0.3768, 0.6207, 0.3983], ["Ge", 0.8706, 0.1151, 0.3947], ["Ge", 0.8888, 0.6177, 0.3897], ["Si", 0.1369, 0.3642, 0.3914], ["Si", 0.1322, 0.8753, 0.3946], ["Si", 0.6397, 0.3783, 0.393], ["Si", 0.6267, 0.8819, 0.3877], ["Si", 0.2518, 0.0009, 0.3511], ["Si", 0.2532, 0.4988, 0.3515], ["Si", 0.7481, 0.0034, 0.348], ["Si", 0.7549, 0.4996, 0.3485], ["Ge", 0.9998, 0.2465, 0.3506], ["Ge", 0.0094, 0.7533, 0.3497], ["Ge", 0.5019, 0.2517, 0.3529], ["Ge", 0.4974, 0.7484, 0.3504], ["Ge", 0.1264, 0.1236, 0.3055], ["Ge", 0.3736, 0.3764, 0.3055], ["Ge", 0.1264, 0.6236, 0.3055], ["Ge", 0.3736, 0.8764, 0.3055], ["Ge", 0.6264, 0.1236, 0.3055], ["Ge", 0.8736, 0.3764, 0.3055], ["Ge", 0.6264, 0.6236, 0.3055], ["Ge", 0.8736, 0.8764, 0.3055], ["Ge", 0.0014, 0.9986, 0.2609], ["Ge", 0.2486, 0.2514, 0.2609], ["Ge", 0.0014, 0.4986, 0.2609], ["Ge", 0.2486, 0.7514, 0.2609], ["Ge", 0.5014, 0.9986, 0.2609], ["Ge", 0.7486, 0.2514, 0.2609], ["Ge", 0.5014, 0.4986, 0.2609], ["Ge", 0.7486, 0.7514, 0.2609], ["Ge", 0.3736, 0.1236, 0.2172], ["Ge", 0.3736, 0.6236, 0.2172], ["Ge", 0.8736, 0.1236, 0.2172], ["Ge", 0.8736, 0.6236, 0.2172], ["Si", 0.1264, 0.3764, 0.2172], ["Si", 0.1264, 0.8764, 0.2172], ["Si", 0.6264, 0.3764, 0.2172], ["Si", 0.6264, 0.8764, 0.2172], ["Si", 0.2486, 0.9986, 0.1746], ["Si", 0.2486, 0.4986, 0.1746], ["Si", 0.7486, 0.9986, 0.1746], ["Si", 0.7486, 0.4986, 0.1746], ["Ge", 0.0014, 0.2514, 0.1746], ["Ge", 0.0014, 0.7514, 0.1746], ["Ge", 0.5014, 0.2514, 0.1746], ["Ge", 0.5014, 0.7514, 0.1746], ["Ge", 0.1264, 0.1236, 0.1309], ["Ge", 0.3736, 0.3764, 0.1309], ["Ge", 0.1264, 0.6236, 0.1309], ["Ge", 0.3736, 0.8764, 0.1309], ["Ge", 0.6264, 0.1236, 0.1309], ["Ge", 0.8736, 0.3764, 0.1309], ["Ge", 0.6264, 0.6236, 0.1309], ["Ge", 0.8736, 0.8764, 0.1309], ["Ge", 0.9989, 0.0078, 0.0849], ["Ge", 0.2441, 0.2534, 0.0846], ["Ge", 0.0005, 0.5046, 0.0851], ["Ge", 0.2469, 0.75, 0.0874], ["Ge", 0.5022, 0.0032, 0.0845], ["Ge", 0.7483, 0.2537, 0.0835], ["Ge", 0.5043, 0.5, 0.0856], ["Ge", 0.7436, 0.7559, 0.0843], ["Ge", 0.3701, 0.1247, 0.0413], ["Ge", 0.3708, 0.623, 0.045], ["Ge", 0.8688, 0.1257, 0.0366], ["Ge", 0.8703, 0.6285, 0.0416], ["Si", 0.1299, 0.3897, 0.0406], ["Si", 0.1329, 0.8819, 0.0453], ["Si", 0.6323, 0.3889, 0.0389], ["Si", 0.6262, 0.8851, 0.0378], ["Si", 0.2744, 0.9698, 0.9998], ["Si", 0.2753, 0.4917, 0.9964], ["Si", 0.751, 0.9344, 0.9775], ["Si", 0.7724, 0.4972, 0.9918], ["Ge", 0.9823, 0.2869, 0.9977], ["Ge", 0.9811, 0.7856, 0.0037], ["Ge", 0.4797, 0.2769, 0.001], ["Ge", 0.4836, 0.7582, 0.0019], ["Ga", 0.092, 0.1102, 0.5102], ["N", 0.1758, 0.8293, 0.8966], ["Ga", 0.3666, 0.1923, 0.5295], ["Ga", 0.4266, 0.4587, 0.755], ["O", 0.9279, 0.1536, 0.8031], ["Ga", 0.8172, 0.091, 0.8985], ["Ti", 0.473, 0.4513, 0.5377], ["O", 0.7058, 0.5566, 0.7443], ["Ti", 0.8642, 0.3184, 0.544], ["Ga", 0.1726, 0.6502, 0.7221], ["N", 0.7239, 0.5763, 0.949], ["Ga", 0.9806, 0.2288, 0.6418], ["Ga", 0.2979, 0.9584, 0.9085], ["O", 0.0991, 0.1071, 0.4483], ["Ga", 0.5283, 0.5141, 0.8482], ["O", 0.7713, 0.7026, 0.627], ["O", 0.3253, 0.0892, 0.629], ["O", 0.6914, 0.5375, 0.8334], ["O", 0.4263, 0.1024, 0.7166], ["O", 0.8648, 0.6071, 0.6888], ["Ga", 0.7114, 0.3893, 0.7552], ["O", 0.6086, 0.7726, 0.836], ["O", 0.5719, 0.4828, 0.4893], ["N", 0.5516, 0.3352, 0.745], ["Ga", 0.631, 0.1734, 0.5126], ["O", 0.5047, 0.2758, 0.5216], ["Ga", 0.1959, 0.7679, 0.6335], ["O", 0.2206, 0.7464, 0.4887], ["Ga", 0.9307, 0.1993, 0.7436], ["Ga", 0.7618, 0.1318, 0.8042], ["O", 0.3793, 0.1836, 0.7977], ["N", 0.6366, 0.6677, 0.449], ["O", 0.9199, 0.1375, 0.6858], ["O", 0.6501, 0.2212, 0.6643], ["Ti", 0.5098, 0.9726, 0.742], ["O", 0.0378, 0.6702, 0.8075], ["N", 0.587, 0.0242, 0.4893], ["O", 0.4316, 0.5446, 0.7027], ["O", 0.0907, 0.2483, 0.7416], ["O", 0.4065, 0.0437, 0.5497], ["Ti", 0.2428, 0.1727, 0.7591], ["Ga", 0.4638, 0.7735, 0.8672], ["Ti", 0.2802, 0.2621, 0.6292], ["Ga", 0.6411, 0.3484, 0.6228], ["N", 0.4492, 0.9281, 0.8864], ["N", 0.2137, 0.0179, 0.956], ["Ti", 0.9699, 0.8192, 0.781], ["O", 0.3766, 0.3925, 0.9834], ["Ti", 0.3107, 0.226, 0.8517], ["Ga", 0.148, 0.401, 0.755], ["O", 0.4339, 0.8938, 0.6662], ["Ga", 0.5169, 0.2394, 0.6995], ["Ga", 0.1364, 0.6792, 0.9287], ["Ga", 0.8851, 0.8363, 0.5152], ["O", 0.8614, 0.7895, 0.8802], ["Ga", 0.7498, 0.0945, 0.6886], ["N", 0.0515, 0.8931, 0.8254], ["O", 0.7385, 0.3344, 0.579], ["O", 0.2736, 0.5974, 0.7636], ["O", 0.0257, 0.2566, 0.5297], ["Ti", 0.4283, 0.4855, 0.648], ["O", 0.7539, 0.2451, 0.8943], ["O", 0.2437, 0.1165, 0.8862], ["N", 0.5732, 0.8516, 0.5888], ["O", 0.1411, 0.2231, 0.6489], ["O", 0.4321, 0.8221, 0.7433], ["N", 0.7255, 0.022, 0.8507], ["Ga", 0.5587, 0.9722, 0.5465], ["Ga", 0.1102, 0.1198, 0.9281], ["Ga", 0.7516, 0.8537, 0.8424], ["O", 0.2687, 0.2591, 0.5724], ["Ga", 0.1766, 0.3572, 0.5306], ["Ga", 0.7987, 0.0509, 0.5919], ["O", 0.8987, 0.3792, 0.4505], ["N", 0.9863, 0.0505, 0.8919], ["O", 0.3261, 0.4475, 0.5244], ["O", 0.5274, 0.2103, 0.9548], ["O", 0.9037, 0.1766, 0.595], ["Ga", 0.6384, 0.6451, 0.507], ["N", 0.2373, 0.2248, 0.4944], ["O", 0.9408, 0.8631, 0.6697], ["O", 0.0523, 0.2542, 0.9503], ["O", 0.3701, 0.8666, 0.985], ["Ga", 0.6019, 0.8912, 0.6511], ["O", 0.8608, 0.8419, 0.4546], ["O", 0.8647, 0.3603, 0.7322], ["Ga", 0.1706, 0.8194, 0.5357], ["O", 0.8728, 0.3967, 0.9808], ["O", 0.9767, 0.9832, 0.4951], ["Ti", 0.0395, 0.5284, 0.8383], ["O", 0.2969, 0.3419, 0.7454], ["O", 0.1709, 0.9197, 0.6591], ["Ti", 0.0461, 0.9255, 0.7022], ["Ga", 0.5623, 0.6345, 0.9422], ["Ga", 0.0049, 0.8778, 0.8958], ["O", 0.1741, 0.1561, 0.8127], ["O", 0.8839, 0.9144, 0.9981], ["N", 0.7687, 0.7154, 0.5287], ["N", 0.7044, 0.2962, 0.8101], ["O", 0.7543, 0.0538, 0.95], ["N", 0.4577, 0.6136, 0.8912], ["Ga", 0.4351, 0.7265, 0.6861], ["O", 0.6617, 0.0982, 0.5635], ["Ga", 0.2977, 0.5189, 0.8991], ["N", 0.0719, 0.658, 0.6314], ["Ga", 0.8241, 0.7067, 0.931], ["Ga", 0.3098, 0.0041, 0.6787], ["O", 0.2701, 0.7125, 0.6826], ["Ti", 0.1663, 0.7583, 0.8427], ["O", 0.262, 0.4429, 0.6342], ["Ga", 0.9384, 0.4659, 0.6965], ["O", 0.7344, 0.995, 0.6414], ["Ga", 0.4437, 0.7381, 0.5822], ["O", 0.0208, 0.7413, 0.5347], ["O", 0.6018, 0.7421, 0.6829], ["O", 0.1116, 0.4195, 0.809], ["Ga", 0.7313, 0.7804, 0.5796], ["Ga", 0.1092, 0.5001, 0.6207], ["O", 0.497, 0.186, 0.8628], ["Ga", 0.6984, 0.6083, 0.6819], ["N", 0.2373, 0.5654, 0.9528], ["O", 0.3277, 0.772, 0.828], ["O", 0.0795, 0.7821, 0.7343], ["N", 0.9882, 0.7464, 0.9468], ["O", 0.6223, 0.4761, 0.6589], ["O", 0.3977, 0.8781, 0.4591], ["O", 0.4994, 0.4118, 0.5951], ["O", 0.6039, 0.4098, 0.8882], ["O", 0.7683, 0.1409, 0.7454], ["O", 0.6351, 0.9739, 0.7084], ["O", 0.9046, 0.4557, 0.8603], ["Ga", 0.5455, 0.0234, 0.8525], ["O", 0.508, 0.6069, 0.7885], ["O", 0.9811, 0.3998, 0.6452], ["Ga", 0.384, 0.7078, 0.7796], ["O", 0.2985, 0.3604, 0.8815], ["O", 0.433, 0.6412, 0.629], ["O", 0.0855, 0.5103, 0.7188], ["O", 0.4162, 0.3078, 0.662], ["O", 0.766, 0.251, 0.4949], ["O", 0.8046, 0.7768, 0.7925], ["O", 0.9581, 0.9592, 0.75], ["O", 0.0817, 0.5161, 0.4805], ["O", 0.5026, 0.6297, 0.543], ["O", 0.8889, 0.4691, 0.5367], ["Ga", 0.2889, 0.9871, 0.585], ["Ga", 0.5271, 0.2696, 0.801], ["Ga", 0.014, 0.5755, 0.5289], ["O", 0.1123, 0.4813, 0.5633], ["Ti", 0.7559, 0.3904, 0.8578], ["Ga", 0.677, 0.6524, 0.7913], ["O", 0.2088, 0.0414, 0.726], ["O", 0.5527, 0.0221, 0.7925], ["O", 0.1618, 0.9911, 0.5458], ["O", 0.4405, 0.4081, 0.816], ["Ga", 0.9232, 0.7114, 0.6466], ["N", 0.2836, 0.8126, 0.5833], ["Ga", 0.5874, 0.2568, 0.9066], ["N", 0.1571, 0.5989, 0.8735], ["O", 0.7148, 0.8215, 0.9486], ["O", 0.8424, 0.91, 0.5676], ["Ga", 0.042, 0.0653, 0.8314]]}, "structure_after_r2scan": {"lattice_angstrom": [[11.229, 0.0, 0.0], [0.0, 11.229, 0.0], [0.0, 0.0, 32.163]], "sites_fractional": [["Ge", 0.9855, 0.9796, 0.4368], ["Ge", 0.2181, 0.214, 0.4376], ["Ge", 0.9981, 0.4838, 0.4326], ["Ge", 0.2766, 0.7796, 0.4397], ["Ge", 0.5042, 0.9793, 0.4405], ["Ge", 0.7805, 0.2757, 0.4376], ["Ge", 0.5485, 0.5329, 0.4349], ["Ge", 0.749, 0.7511, 0.4247], ["Ge", 0.3787, 0.1171, 0.3973], ["Ge", 0.3732, 0.6196, 0.3985], ["Ge", 0.8658, 0.1144, 0.3947], ["Ge", 0.8811, 0.6188, 0.3892], ["Si", 0.1324, 0.3678, 0.3923], ["Si", 0.1295, 0.8735, 0.3939], ["Si", 0.6356, 0.3793, 0.3929], ["Si", 0.6243, 0.881, 0.3879], ["Si", 0.2503, 0.0003, 0.3507], ["Si", 0.2516, 0.4979, 0.351], ["Si", 0.746, 0.0011, 0.3475], ["Si", 0.7528, 0.498, 0.3478], ["Ge", 0.9984, 0.2461, 0.3508], ["Ge", 0.0064, 0.7516, 0.3491], ["Ge", 0.5006, 0.2512, 0.3521], ["Ge", 0.4961, 0.747, 0.3503], ["Ge", 0.1264, 0.1236, 0.3055], ["Ge", 0.3736, 0.3764, 0.3055], ["Ge", 0.1264, 0.6236, 0.3055], ["Ge", 0.3736, 0.8764, 0.3055], ["Ge", 0.6264, 0.1236, 0.3055], ["Ge", 0.8736, 0.3764, 0.3055], ["Ge", 0.6264, 0.6236, 0.3055], ["Ge", 0.8736, 0.8764, 0.3055], ["Ge", 0.0014, 0.9986, 0.2609], ["Ge", 0.2486, 0.2514, 0.2609], ["Ge", 0.0014, 0.4986, 0.2609], ["Ge", 0.2486, 0.7514, 0.2609], ["Ge", 0.5014, 0.9986, 0.2609], ["Ge", 0.7486, 0.2514, 0.2609], ["Ge", 0.5014, 0.4986, 0.2609], ["Ge", 0.7486, 0.7514, 0.2609], ["Ge", 0.3736, 0.1236, 0.2172], ["Ge", 0.3736, 0.6236, 0.2172], ["Ge", 0.8736, 0.1236, 0.2172], ["Ge", 0.8736, 0.6236, 0.2172], ["Si", 0.1264, 0.3764, 0.2172], ["Si", 0.1264, 0.8764, 0.2172], ["Si", 0.6264, 0.3764, 0.2172], ["Si", 0.6264, 0.8764, 0.2172], ["Si", 0.2486, 0.9986, 0.1746], ["Si", 0.2486, 0.4986, 0.1746], ["Si", 0.7486, 0.9986, 0.1746], ["Si", 0.7486, 0.4986, 0.1746], ["Ge", 0.0014, 0.2514, 0.1746], ["Ge", 0.0014, 0.7514, 0.1746], ["Ge", 0.5014, 0.2514, 0.1746], ["Ge", 0.5014, 0.7514, 0.1746], ["Ge", 0.1264, 0.1236, 0.1309], ["Ge", 0.3736, 0.3764, 0.1309], ["Ge", 0.1264, 0.6236, 0.1309], ["Ge", 0.3736, 0.8764, 0.1309], ["Ge", 0.6264, 0.1236, 0.1309], ["Ge", 0.8736, 0.3764, 0.1309], ["Ge", 0.6264, 0.6236, 0.1309], ["Ge", 0.8736, 0.8764, 0.1309], ["Ge", 0.0039, 0.9997, 0.0861], ["Ge", 0.2438, 0.2512, 0.085], ["Ge", 0.998, 0.5049, 0.0853], ["Ge", 0.2479, 0.7479, 0.0881], ["Ge", 0.4995, 0.0031, 0.0847], ["Ge", 0.7442, 0.2528, 0.0833], ["Ge", 0.5039, 0.4986, 0.0858], ["Ge", 0.7409, 0.7554, 0.0846], ["Ge", 0.3643, 0.1199, 0.0405], ["Ge", 0.3678, 0.6193, 0.0451], ["Ge", 0.8904, 0.1382, 0.0422], ["Ge", 0.8632, 0.6243, 0.0411], ["Si", 0.1266, 0.3863, 0.0415], ["Si", 0.1315, 0.874, 0.0449], ["Si", 0.6274, 0.3842, 0.0377], ["Si", 0.619, 0.8805, 0.0383], ["Si", 0.2675, 0.9642, 0.9997], ["Si", 0.2709, 0.487, 0.9976], ["Si", 0.7461, 0.9304, 0.9804], ["Si", 0.765, 0.4911, 0.9917], ["Ge", 0.9825, 0.2901, 0.9954], ["Ge", 0.9738, 0.7829, 0.0051], ["Ge", 0.4738, 0.2716, 0.0011], ["Ge", 0.478, 0.7544, 0.0005], ["Ga", 0.0882, 0.1086, 0.5097], ["N", 0.1629, 0.8176, 0.8972], ["Ga", 0.3569, 0.188, 0.5302], ["Ga", 0.4072, 0.4438, 0.7542], ["O", 0.9117, 0.1388, 0.803], ["Ga", 0.8029, 0.0797, 0.8993], ["Ti", 0.4651, 0.4451, 0.5374], ["O", 0.6947, 0.54, 0.7481], ["Ti", 0.8543, 0.3089, 0.544], ["Ga", 0.1618, 0.6341, 0.7207], ["N", 0.7129, 0.567, 0.9486], ["Ga", 0.967, 0.2204, 0.6415], ["Ga", 0.2845, 0.9463, 0.9085], ["O", 0.0965, 0.1095, 0.4469], ["Ga", 0.5115, 0.5003, 0.8479], ["O", 0.7554, 0.7465, 0.6285], ["O", 0.3152, 0.0811, 0.6298], ["O", 0.6765, 0.5228, 0.8348], ["O", 0.4292, 0.084, 0.7142], ["O", 0.8377, 0.5896, 0.6833], ["Ga", 0.697, 0.3701, 0.7568], ["O", 0.5977, 0.7593, 0.8381], ["O", 0.5651, 0.4762, 0.4883], ["N", 0.5356, 0.3234, 0.745], ["Ga", 0.6211, 0.1705, 0.5115], ["O", 0.494, 0.2726, 0.5211], ["Ga", 0.1832, 0.7576, 0.6331], ["O", 0.2193, 0.7464, 0.4884], ["Ga", 0.9136, 0.1883, 0.7433], ["Ga", 0.7455, 0.1186, 0.8044], ["O", 0.3632, 0.1699, 0.7973], ["N", 0.6304, 0.6671, 0.4508], ["O", 0.9021, 0.1346, 0.6856], ["O", 0.6384, 0.2114, 0.6642], ["Ti", 0.5082, 0.952, 0.7386], ["O", 0.0233, 0.6566, 0.8093], ["N", 0.5758, 0.0221, 0.4888], ["O", 0.4227, 0.5319, 0.7026], ["O", 0.0736, 0.2342, 0.7425], ["O", 0.395, 0.0393, 0.55], ["Ti", 0.2257, 0.1605, 0.7608], ["Ga", 0.4483, 0.7588, 0.867], ["Ti", 0.2654, 0.2528, 0.63], ["Ga", 0.6276, 0.3356, 0.6221], ["N", 0.4335, 0.9144, 0.8849], ["N", 0.2004, 0.006, 0.9561], ["Ti", 0.9589, 0.8067, 0.7818], ["O", 0.3737, 0.3907, 0.9838], ["Ti", 0.2967, 0.2141, 0.8521], ["Ga", 0.1291, 0.3872, 0.7552], ["O", 0.4356, 0.8811, 0.6677], ["Ga", 0.505, 0.2285, 0.6988], ["Ga", 0.1251, 0.6696, 0.9301], ["Ga", 0.8839, 0.8327, 0.5128], ["O", 0.8487, 0.78, 0.8817], ["Ga", 0.7369, 0.0829, 0.6878], ["N", 0.0394, 0.8804, 0.8262], ["O", 0.7254, 0.3276, 0.5783], ["O", 0.2642, 0.5785, 0.762], ["O", 0.0174, 0.2523, 0.5299], ["Ti", 0.4154, 0.4753, 0.6476], ["O", 0.7385, 0.233, 0.8945], ["O", 0.2309, 0.1048, 0.8863], ["N", 0.5649, 0.8431, 0.5856], ["O", 0.1265, 0.211, 0.6494], ["O", 0.4203, 0.8062, 0.7431], ["N", 0.7107, 0.0099, 0.8516], ["Ga", 0.5464, 0.9694, 0.546], ["Ga", 0.0991, 0.1089, 0.9278], ["Ga", 0.7399, 0.8425, 0.8435], ["O", 0.2567, 0.253, 0.5732], ["Ga", 0.1672, 0.3539, 0.5326], ["Ga", 0.7845, 0.0495, 0.5897], ["O", 0.8941, 0.3752, 0.4496], ["N", 0.9727, 0.0395, 0.8925], ["O", 0.3167, 0.4449, 0.5258], ["O", 0.5118, 0.1997, 0.9546], ["O", 0.8927, 0.1721, 0.5937], ["Ga", 0.6407, 0.6315, 0.5078], ["N", 0.229, 0.2244, 0.4949], ["O", 0.9384, 0.8553, 0.6729], ["O", 0.044, 0.2482, 0.9479], ["O", 0.3647, 0.8629, 0.9844], ["Ga", 0.6219, 0.8595, 0.6503], ["O", 0.8556, 0.8381, 0.4544], ["O", 0.8503, 0.351, 0.7326], ["Ga", 0.1656, 0.8161, 0.5352], ["O", 0.8683, 0.3937, 0.9797], ["O", 0.9779, 0.9807, 0.493], ["Ti", 0.0252, 0.5151, 0.8395], ["O", 0.2784, 0.3279, 0.7454], ["O", 0.1687, 0.9064, 0.6611], ["Ti", 0.0474, 0.9114, 0.7051], ["Ga", 0.5492, 0.6206, 0.9413], ["Ga", 0.9922, 0.8673, 0.8985], ["O", 0.1572, 0.1444, 0.8139], ["O", 0.8803, 0.9161, 0.0013], ["N", 0.7785, 0.6963, 0.5288], ["N", 0.6873, 0.2821, 0.8108], ["O", 0.7485, 0.0496, 0.9526], ["N", 0.4423, 0.5998, 0.8911], ["Ga", 0.4239, 0.7172, 0.6854], ["O", 0.646, 0.098, 0.5632], ["Ga", 0.2834, 0.5065, 0.9001], ["N", 0.0539, 0.6506, 0.6342], ["Ga", 0.8138, 0.6982, 0.9326], ["Ga", 0.3102, 0.9915, 0.6786], ["O", 0.259, 0.6948, 0.6811], ["Ti", 0.1506, 0.7455, 0.8437], ["O", 0.2466, 0.4339, 0.6343], ["Ga", 0.9215, 0.4556, 0.6954], ["O", 0.7269, 0.9916, 0.6392], ["Ga", 0.4366, 0.7296, 0.5817], ["O", 0.016, 0.7418, 0.5355], ["O", 0.5911, 0.719, 0.6853], ["O", 0.0981, 0.4077, 0.8097], ["Ga", 0.7241, 0.7807, 0.5743], ["Ga", 0.0943, 0.4939, 0.6205], ["O", 0.4814, 0.1716, 0.8621], ["Ga", 0.6726, 0.5798, 0.691], ["N", 0.2283, 0.558, 0.9539], ["O", 0.3106, 0.754, 0.8279], ["O", 0.0751, 0.768, 0.7368], ["N", 0.9772, 0.7412, 0.9482], ["O", 0.6062, 0.4597, 0.6596], ["O", 0.3919, 0.8771, 0.4564], ["O", 0.4871, 0.4022, 0.5953], ["O", 0.5865, 0.3962, 0.8883], ["O", 0.7509, 0.1325, 0.7453], ["O", 0.6419, 0.9476, 0.7083], ["O", 0.8893, 0.4418, 0.8603], ["Ga", 0.5301, 0.0087, 0.8504], ["O", 0.496, 0.5963, 0.7904], ["O", 0.9691, 0.3908, 0.6447], ["Ga", 0.3703, 0.6932, 0.7792], ["O", 0.2836, 0.3481, 0.8821], ["O", 0.4239, 0.6309, 0.6283], ["O", 0.0653, 0.4998, 0.7203], ["O", 0.4009, 0.2982, 0.6627], ["O", 0.7584, 0.2457, 0.4941], ["O", 0.7921, 0.7644, 0.7938], ["O", 0.9522, 0.9464, 0.7514], ["O", 0.0612, 0.5309, 0.4793], ["O", 0.5025, 0.6192, 0.5439], ["O", 0.8774, 0.459, 0.5368], ["Ga", 0.2795, 0.9802, 0.5856], ["Ga", 0.5107, 0.2566, 0.8005], ["Ga", 0.9926, 0.5759, 0.5291], ["O", 0.0984, 0.4811, 0.5628], ["Ti", 0.7398, 0.3778, 0.8589], ["Ga", 0.663, 0.6419, 0.7944], ["O", 0.2053, 0.0298, 0.7269], ["O", 0.5419, 0.0043, 0.7907], ["O", 0.1542, 0.9874, 0.546], ["O", 0.4239, 0.3945, 0.8157], ["Ga", 0.904, 0.7093, 0.6482], ["N", 0.2744, 0.805, 0.5838], ["Ga", 0.5713, 0.2429, 0.906], ["N", 0.141, 0.5853, 0.8754], ["O", 0.7139, 0.8162, 0.9522], ["O", 0.8232, 0.9153, 0.56], ["Ga", 0.0256, 0.0526, 0.8321]]}, "definitions": "The barrier for holes is the channel's valence edge less the insulator's, and that for electrons is the insulator's conduction edge less the channel's. By our own rule, the glass's valence edge passes over one filled level for every 20 anions, which in oxides usually puts it 0.2 to 0.7 eV under the highest, and with nitrogen can put it further. Its conduction edge passes over up to as many empty levels that are spread over fewer than ten atoms.", "run_times": ["r²SCAN and HSE06 on the channel's crystal in our DFT code (8 atoms): 227 s on 16 vCPUs (AMD EPYC).", "melt, quench and vibrations of the glass with PET-MAD, 6 runs (123 atoms): 2,205 to 3,035 s each on 4 vCPUs (AMD EPYC).", "r²SCAN relaxation of the glass in our DFT code, 6 runs (123 atoms): 176 to 887 s each on 16 vCPUs (AMD EPYC, Intel Xeon).", "levels of the glass in our DFT code, once with HSE06 and twice with dielectric-dependent PBE0, 6 runs (123 atoms): 501 to 968 s each on 16 vCPUs (AMD EPYC, Intel Xeon).", "melt and quench of the insulator on the channel with PET-MAD, 10 runs (250 atoms): 577 to 1,654 s each on 16 vCPUs (AMD EPYC, Intel Xeon).", "r²SCAN relaxation of the stack in our DFT code, 10 runs (250 atoms): 303 to 751 s each on 16 vCPUs (AMD EPYC, Intel Xeon)."]}